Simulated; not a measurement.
{"material": "amorphous SiO₂/largely crystalline HfO₂ with an oxide layer of 75% Gd and 25% Ca", "family": "dipole layers between amorphous silica and largely crystalline hafnia", "design": {"dopant": "Gd", "codopant": "Ca", "share": 25}, "added_cations_1e14_per_cm2": {"Ca": 1.81, "Gd": 5.44}, "method": "Learned potentials made this structure. NEP89 quenched the two films, and PET-MAD relaxed them, and then, with every mass set to 25 u, melted the middle of the stack at 5000 K, held it at 3200 K for 4.5 ps, cooled it to 1400 K in 9 ps and then to 100 K, and relaxed it. r²SCAN in VASP at 420 eV (PAW, Γ point, dipole correction) then relaxed it for up to 12 steps, towards 0.12 eV/Å. Atoms tagged 0 stayed where the potentials put them, and those tagged 2 moved as one body. A threshold shift is the vacuum step of a blank, which is the same stack with a layer of HfO₂, less this stack's. The learned potential is poor for open 4f shells, so it melted Y in place of Gd, and only the DFT relaxation tells the two apart. There Gd is trivalent, with its 4f electrons held in the core, so their levels are left out of the gap. Our DFT code has no PAW file of Eu, Gd or Yb with 4f in the core, so VASP calculated these cells. The undoped ones are our DFT code's.", "check_against_measurements": "This method missed its check: for six elements, differences between mean shifts were 0.32 V off, where 0.25 was allowed and predicting no change gives 0.44. That supports a large change's direction, and not its size. The other quantities are unchecked. No measured shift was compared for Ca. Measured with Gd alone, in other stacks: about −0.35 V from a cap of unknown dose, though +0.11 V without the gate's silicon overlayer (Caraveo-Frescas et al., Applied Physics Letters, 2012).", "limits": "There is no silicon channel, gate metal or fixed charge, and the layer was put at the interface by hand. The potentials have no explicit long-range electrostatics. PET-MAD's energies favour large dipoles more than r²SCAN's do, so it probably exaggerates differences between layers. The slab's free faces can set its gap. The melt's height is fixed by an assumed volume for each oxide, which the added thickness mostly repeats.", "note": "This is one small glass. Its step scatters from glass to glass by 0.6 to 1.2 V, depending on the layer, so only the mean of many is a prediction. A state's shares are of its weight inside VASP's PAW spheres, and another division would give other shares.", "zero_of_the_shifts": "The blank only adds HfO₂ to HfO₂, which should shift nothing, yet its vacuum step lies 0.26 ± 0.05 V from that of the stack with no layer, for an unknown cause. So the zero of these shifts is unsure by about that much, and those from the blank were mostly more negative than the measured ones.", "threshold_shift_of_all_cells_V": {"mean": -0.67, "standard_error": 0.079, "cells": 127, "mean_from_the_stack_with_no_layer": -0.409}, "r2SCAN": {"vacuum_step_hafnia_less_silica_eV": 0.009, "slab_gap_eV": 3.86, "highest_filled_state_shares": {"O": 0.92, "Si": 0.0, "Hf": 0.04, "Ca": 0.01, "Gd": 0.03}, "lowest_empty_state_shares": {"O": 0.41, "Si": 0.21, "Hf": 0.05, "Ca": 0.05, "Gd": 0.28}, "threshold_shift_V": -1.711, "largest_force_left_eV_per_angstrom": 0.791, "dopants": {"Ca": {"effective_coordination_number": 3.63, "oxygen_bond_angstrom": 2.324, "share_of_its_oxygens_on_Si": 0.22, "share_of_its_oxygens_on_Hf": 0.78}, "Gd": {"effective_coordination_number": 5.16, "oxygen_bond_angstrom": 2.279, "share_of_its_oxygens_on_Si": 0.23, "share_of_its_oxygens_on_Hf": 0.73}}, "Si_O_Si_bridges": 45, "oxygens_on_one_Si": 6, "O_O_bonds": 0}, "structure_from_the_learned_potentials": {"cell_angstrom": [10.5, 10.5, 29.0], "elements": "O O O O O Si Si Si Si O Si Si O O O O O O O O Si Si O O Si Si O O O O Si O O Si Si O O Si O O Si Si Si Si O Si O O O O O O Si Si O O O Si O O O O O Si O O O O O Si O O Hf O Hf Hf Hf Hf O O O O O O O O O O O Hf O O O O O O O O O O O O O O Hf Hf Hf O O O O O Hf Hf Hf O O O O O Hf Hf Hf Hf Hf Hf O Hf O Hf Hf O O O O O Hf Hf O O Hf O O O Ca Gd O O O O Gd O O O O Ca O Gd Gd O Gd Gd O", "tags": "0110100111100100111001010110001111000011111110111000011100000000001110012211112111212112212221211212122112122121212112121221222211221111212221121111111111111111111", "positions_angstrom": [[1.5, 6.109, 8.581], [9.497, 1.621, 12.055], [0.036, 9.574, 11.833], [9.453, 1.032, 5.254], [10.132, 6.995, 12.568], [4.208, 8.184, 6.259], [9.647, 2.476, 6.049], [8.94, 5.927, 13.067], [0.495, 8.01, 11.611], [3.896, 9.257, 10.748], [8.005, 4.729, 9.463], [3.072, 6.487, 8.447], [7.533, 4.379, 7.95], [8.684, 6.061, 14.637], [8.498, 3.562, 5.635], [2.8, 2.696, 7.573], [2.342, 1.631, 9.904], [0.719, 3.268, 11.148], [4.882, 6.914, 12.017], [9.347, 2.106, 7.612], [7.524, 4.675, 6.364], [9.638, 3.188, 11.529], [7.769, 8.031, 7.692], [3.289, 3.373, 11.821], [6.704, 9.218, 7.722], [0.018, 6.659, 8.884], [7.484, 6.36, 12.411], [3.265, 4.152, 5.489], [8.193, 6.123, 5.979], [9.105, 8.671, 5.452], [2.076, 2.356, 11.364], [6.99, 1.293, 13.287], [9.317, 0.433, 9.745], [6.599, 0.04, 12.384], [9.963, 10.041, 5.765], [0.976, 9.902, 5.246], [5.645, 8.907, 6.537], [2.952, 1.328, 8.437], [5.626, 9.512, 13.152], [2.008, 1.208, 12.478], [6.15, 5.752, 11.713], [3.635, 7.68, 11.157], [9.365, 0.138, 11.342], [4.289, 3.672, 13.1], [9.339, 5.67, 9.383], [2.338, 2.895, 6.016], [7.98, 9.912, 11.775], [3.629, 6.674, 9.926], [6.689, 5.41, 10.2], [3.351, 7.867, 7.612], [0.69, 3.065, 5.884], [9.98, 10.101, 7.387], [4.397, 5.188, 6.127], [4.974, 10.229, 9.888], [5.931, 9.158, 9.156], [4.571, 2.254, 13.909], [5.934, 4.643, 5.924], [2.359, 10.478, 5.861], [3.961, 5.355, 7.695], [3.424, 9.337, 5.439], [2.252, 0.192, 7.493], [2.692, 1.472, 5.266], [4.458, 0.77, 8.701], [8.807, 7.499, 6.586], [10.143, 7.243, 7.449], [4.354, 6.725, 5.512], [0.189, 7.756, 10.053], [8.555, 3.446, 10.322], [5.66, 0.575, 11.088], [9.003, 0.622, 8.169], [7.481, 0.161, 7.739], [2.139, 7.752, 11.876], [3.976, 5.036, 23.325], [5.126, 3.286, 23.75], [8.036, 8.533, 19.692], [5.56, 3.276, 18.352], [0.265, 6.669, 18.304], [0.484, 10.492, 18.22], [10.376, 3.295, 23.754], [4.066, 10.264, 19.751], [4.102, 6.787, 19.79], [1.633, 5.111, 18.108], [2.684, 3.293, 23.701], [9.363, 3.292, 19.82], [5.447, 5.037, 21.936], [4.274, 5.012, 17.927], [9.515, 4.942, 17.888], [5.446, 8.538, 21.934], [10.373, 10.294, 23.749], [6.473, 1.822, 15.161], [7.931, 10.293, 23.7], [7.973, 8.542, 21.742], [5.448, 1.54, 21.931], [6.958, 1.73, 18.113], [2.682, 10.29, 23.697], [9.306, 6.878, 19.64], [0.988, 3.363, 16.288], [2.726, 1.545, 21.742], [4.309, 8.43, 17.896], [2.724, 8.544, 21.737], [9.69, 1.646, 17.931], [5.124, 10.289, 23.747], [5.121, 6.787, 23.749], [6.88, 5.058, 18.131], [5.506, 6.809, 18.208], [1.312, 10.295, 22.224], [3.087, 1.54, 19.642], [7.975, 5.041, 21.744], [10.372, 6.791, 23.75], [1.553, 10.27, 20.061], [7.93, 6.795, 23.7], [7.022, 8.372, 17.981], [6.565, 3.289, 22.224], [8.267, 1.537, 19.544], [1.315, 3.295, 22.226], [9.324, 10.059, 19.312], [6.764, 6.79, 20.06], [7.976, 1.544, 21.743], [6.89, 10.282, 20.064], [7.934, 3.292, 23.701], [2.99, 5.07, 19.668], [3.974, 8.538, 23.323], [9.225, 8.542, 23.328], [8.214, 4.992, 19.645], [6.561, 6.789, 22.225], [9.228, 5.041, 23.329], [2.68, 6.794, 23.693], [3.98, 1.539, 23.325], [1.547, 6.795, 20.069], [0.397, 3.301, 18.314], [6.563, 10.29, 22.224], [0.196, 8.544, 21.938], [4.342, 1.695, 17.963], [6.843, 3.336, 20.085], [0.469, 10.328, 16.195], [4.13, 3.342, 19.886], [9.228, 1.544, 23.329], [2.978, 8.546, 19.567], [0.198, 1.548, 21.938], [2.725, 5.039, 21.74], [1.31, 6.793, 22.221], [1.496, 8.53, 18.065], [5.808, 3.46, 16.226], [0.196, 5.043, 21.936], [7.8, 8.21, 15.884], [7.772, 4.705, 16.136], [1.574, 3.367, 20.061], [5.968, 6.753, 16.039], [9.969, 7.561, 16.707], [3.096, 9.005, 14.484], [1.392, 8.402, 15.803], [2.641, 6.589, 15.792], [9.342, 4.384, 12.621], [3.745, 4.809, 14.124], [6.381, 0.035, 15.946], [10.25, 1.798, 15.385], [5.638, 4.393, 12.431], [2.859, 4.492, 16.192], [3.706, 0.147, 13.306], [1.697, 1.592, 18.208], [4.334, 7.121, 14.606], [5.602, 10.328, 18.06], [8.235, 2.733, 15.365]]}, "structure_after_r2SCAN": {"cell_angstrom": [10.5, 10.5, 29.0], "elements": "O O O O O Si Si Si Si O Si Si O O O O O O O O Si Si O O Si Si O O O O Si O O Si Si O O Si O O Si Si Si Si O Si O O O O O O Si Si O O O Si O O O O O Si O O O O O Si O O Hf O Hf Hf Hf Hf O O O O O O O O O O O Hf O O O O O O O O O O O O O O Hf Hf Hf O O O O O Hf Hf Hf O O O O O Hf Hf Hf Hf Hf Hf O Hf O Hf Hf O O O O O Hf Hf O O Hf O O O Ca Gd O O O O Gd O O O O Ca O Gd Gd O Gd Gd O", "tags": "0110100111100100111001010110001111000011111110111000011100000000001110012211112111212112212221211212122112122121212112121221222211221111212221121111111111111111111", "positions_angstrom": [[1.5, 6.109, 8.581], [9.516, 1.85, 12.067], [0.125, 9.784, 11.759], [9.453, 1.032, 5.254], [10.177, 7.234, 12.474], [4.208, 8.184, 6.259], [9.647, 2.476, 6.049], [8.949, 6.201, 12.892], [0.563, 8.215, 11.526], [3.796, 9.36, 10.508], [7.98, 4.85, 9.434], [3.072, 6.487, 8.447], [7.533, 4.379, 7.95], [8.511, 6.476, 14.392], [8.498, 3.562, 5.635], [2.8, 2.696, 7.573], [2.322, 1.669, 9.881], [0.698, 3.426, 10.974], [4.97, 7.265, 11.821], [9.347, 2.106, 7.612], [7.524, 4.675, 6.364], [9.655, 3.406, 11.472], [7.769, 8.031, 7.692], [3.275, 3.704, 11.486], [6.704, 9.218, 7.722], [0.043, 6.721, 8.892], [7.582, 6.602, 12.068], [3.265, 4.152, 5.489], [8.193, 6.123, 5.979], [9.105, 8.671, 5.452], [2.1, 2.574, 11.251], [6.582, 1.488, 13.354], [9.248, 0.522, 9.769], [6.608, 0.136, 12.494], [9.963, 10.041, 5.765], [0.976, 9.902, 5.246], [5.645, 8.907, 6.537], [2.952, 1.328, 8.437], [5.745, 9.516, 13.286], [2.112, 1.603, 12.513], [6.164, 6.067, 11.521], [3.625, 7.839, 11.024], [9.405, 0.342, 11.38], [4.102, 4.206, 12.818], [9.341, 5.763, 9.394], [2.338, 2.895, 6.016], [8.094, 10.148, 12.038], [3.606, 6.692, 9.923], [6.638, 5.601, 10.023], [3.351, 7.867, 7.612], [0.69, 3.065, 5.884], [9.98, 10.101, 7.387], [4.397, 5.188, 6.127], [5.006, 10.253, 9.862], [5.958, 9.153, 9.157], [4.382, 2.938, 13.791], [5.934, 4.643, 5.924], [2.359, 10.478, 5.861], [3.961, 5.355, 7.695], [3.424, 9.337, 5.439], [2.252, 0.192, 7.493], [2.692, 1.472, 5.266], [4.458, 0.77, 8.701], [8.807, 7.499, 6.586], [10.143, 7.243, 7.449], [4.354, 6.725, 5.512], [0.247, 7.894, 9.978], [8.493, 3.59, 10.339], [5.742, 0.489, 11.096], [9.003, 0.622, 8.169], [7.481, 0.161, 7.739], [2.178, 7.904, 11.812], [3.457, 5.682, 22.923], [4.607, 3.931, 23.348], [7.524, 9.183, 19.294], [5.034, 3.949, 18.05], [-0.226, 7.285, 17.913], [-0.034, 11.116, 17.823], [9.857, 3.941, 23.352], [3.486, 10.892, 19.38], [3.592, 7.421, 19.456], [1.143, 5.72, 17.721], [2.165, 3.939, 23.299], [8.854, 3.893, 19.422], [4.927, 5.683, 21.534], [3.8, 5.66, 17.611], [9.042, 5.558, 17.552], [4.926, 9.184, 21.532], [9.853, 10.94, 23.347], [6.026, 2.507, 15.127], [7.411, 10.938, 23.297], [7.453, 9.188, 21.34], [4.928, 2.186, 21.529], [6.472, 2.369, 17.545], [2.162, 10.936, 23.294], [8.782, 7.526, 19.213], [0.53, 3.948, 15.91], [2.206, 2.191, 21.34], [3.78, 9.0, 17.54], [2.204, 9.19, 21.335], [9.19, 2.274, 17.542], [4.604, 10.935, 23.344], [4.602, 7.433, 23.347], [6.38, 5.697, 17.886], [5.03, 7.436, 17.907], [0.792, 10.941, 21.822], [2.542, 2.207, 19.272], [7.455, 5.687, 21.342], [9.853, 7.437, 23.348], [0.999, 10.899, 19.662], [7.41, 7.441, 23.298], [6.523, 9.029, 17.57], [6.046, 3.935, 21.822], [7.728, 2.171, 19.098], [0.795, 3.941, 21.824], [8.795, 10.69, 18.868], [6.244, 7.488, 19.687], [7.457, 2.19, 21.341], [6.393, 10.959, 19.662], [7.414, 3.938, 23.299], [2.478, 5.715, 19.292], [3.455, 9.184, 22.92], [8.705, 9.188, 22.925], [7.768, 5.615, 19.296], [6.041, 7.434, 21.823], [8.708, 5.687, 22.926], [2.161, 7.44, 23.29], [3.46, 2.184, 22.923], [1.025, 7.43, 19.67], [-0.09, 3.912, 17.919], [6.043, 10.936, 21.822], [-0.324, 9.19, 21.535], [3.826, 2.389, 17.666], [6.351, 3.88, 19.682], [-0.064, 10.921, 15.808], [3.612, 4.01, 19.562], [8.709, 2.19, 22.926], [2.442, 9.156, 19.192], [-0.322, 2.193, 21.536], [2.206, 5.685, 21.338], [0.79, 7.439, 21.819], [0.982, 9.142, 17.677], [5.3, 4.184, 15.951], [-0.324, 5.689, 21.533], [7.354, 8.748, 15.438], [7.312, 5.374, 15.869], [1.06, 3.982, 19.666], [5.61, 7.25, 15.752], [9.493, 8.137, 16.306], [2.819, 9.542, 14.263], [0.976, 9.014, 15.39], [2.177, 7.117, 15.383], [9.421, 4.637, 12.542], [3.383, 5.411, 13.635], [5.215, 0.742, 15.573], [9.793, 2.413, 14.941], [5.564, 4.793, 12.298], [2.431, 5.044, 15.788], [3.93, 0.686, 13.518], [1.189, 2.205, 17.811], [3.996, 7.656, 14.284], [5.009, 10.933, 17.749], [7.781, 3.381, 15.115]]}, "run_times": ["melt and quench of 2 cells with the learned potential PET-MAD, 64 runs (163 atoms): 2,271 to 5,568 s each on 4 vCPUs (AMD EPYC, Intel Xeon).", "r²SCAN relaxation in VASP, 127 runs (163 atoms): 936 to 10,244 s each on 16 vCPUs (AMD EPYC, Intel Xeon).", "HSE06 single point in VASP, 4 runs (163 atoms): 1,462 to 2,427 s each on 16 vCPUs (AMD EPYC, Intel Xeon)."]}